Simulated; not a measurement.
{"formula": "K3Na3CuBr8", "space_group": "C2/m", "property": "Bader charges", "method": {"name": "r²SCAN+U+rVV10 (U = 3 eV on Cu), with Bader's analysis of the density", "program": "our DFT code", "known_error": "In our tests on over 100 crystals, our DFT code's and VASP's mean charges of an element differed by 0.01 e in the median, and by about 0.3 e at most, in perchlorates, where our DFT code's match a calculation with all the electrons."}, "notes": ["Sites are numbered by element in the order of the structure's list, and are given only where an element's atoms differ by 0.05 e or more.", "A Bader charge is not an oxidation state: in a salt it's usually smaller, and in an alloy it also counts how the atoms share the space.", "Our own script averages the atoms' charges, and gives any maximum of the density on a bond between two like atoms of a non-metal or metalloid to those atoms.", "The remaining notes are on the crystal's structure and ground state.", "In our tests on five chlorides and bromides, the gap in r²SCAN with a U was up to 1.5 eV too narrow.", "r²SCAN+U+rVV10 can choose the wrong magnetic order, or give one to a crystal that really has none.", "With a U, an order of the d orbitals can distort a crystal far more than it really does."], "caution": "The crystal's structure or ground state is in some doubt; see the notes after the results.", "values": {"mean_charges_e": {"K": 0.83, "Na": 0.88, "Cu": 0.86, "Br": -0.75}, "charges_of_unlike_sites_e": {"Br1": -0.85, "Br2": -0.83, "Br3": -0.66}, "mean_basin_volumes_Å3": {"K": 21.4, "Na": 9.7, "Cu": 13.0, "Br": 41.6}}, "structure": {"cell": {"a": 14.827, "b": 8.382, "c": 8.899, "beta": 123.93}, "sites": [["K", "2a", 0, 0, 0], ["K", "4e", 0.25, 0.25, 0], ["Na", "2d", 0, 0.5, 0.5], ["Na", "4f", 0.25, 0.25, 0.5], ["Cu", "2c", 0, 0, 0.5], ["Br", "4i", 0.2604, 0, 0.2788], ["Br", "4i", 0.2603, 0, 0.7385], ["Br", "8j", 0.0076, 0.2105, 0.312]], "relaxed_in": "r²SCAN+U+rVV10 (U = 3 eV on Cu)", "starting_structure": "a calculated one from the Alexandria database"}, "ground_state": {"method": "r²SCAN+U+rVV10", "program": "our DFT code", "energy_above_hull_meV_per_atom": 45, "magnetic_order": "antiferromagnetic", "kind_of_order_is_decided_in_this_method": false}, "notes_on_the_results": {"notes": ["The basins leave out 4% of the cell, where the density is under 0.001 electrons per bohr³.", "The remaining notes are on the crystal's structure and ground state.", "The crystal's relaxation began in space group R-3m with 15 atoms in the primitive cell, and didn't keep that symmetry.", "The magnetic order is undecided, since the lowest states are too close to rank with confidence. The spins lie 8.4 Å or more apart and hardly couple, so they would be paramagnetic at all but the lowest temperatures.", "The gap depends on the order: in r²SCAN+U+rVV10 and on the same k-points, another state, with a net moment of 1.0 μB per formula unit, has a gap that is 0.05 eV narrower."]}, "run_times": {"this_property": ["Our DFT code, r²SCAN+U+rVV10 single point with Bader charges (30 atoms, 54 k-points, spin-polarised): 2.8 min on 16 vCPUs (Intel Xeon)."]}}